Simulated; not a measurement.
{"material": "amorphous Ta₇₆Bi₂₄ oxide", "nominal_atomic_percent": {"Bi": 7.36, "O": 69.33, "Ta": 23.31}, "how_its_cells_were_made": "The learned potential PET-MAD-S 1.6 cooled 6 melts of about 100 atoms (starting temperature 4100 to 4400 K) at 91 to 97 K/ps, with its pressure corrected to DFT's, to 45% of their starting temperature, and then to 300 K in a few ps. VASP, in r²SCAN+rVV10 without spin, then relaxed each glass's atoms and volume at 0 K. Springs kept the hot anions from pairing. So fast a quench leaves more disorder than a real glass has, and the composition may really crystallise or unmix.", "cell": "Number 3 of 6. One cell's values scatter about the glass's.", "atoms_in_the_cell": {"Bi": 8, "O": 72, "Ta": 24}, "structure": {"method": "A learned potential's quench, last relaxed in r²SCAN+rVV10 by our DFT code.", "cubic_cell_side_angstrom": 11.426, "positions_angstrom": {"Bi": [[8.78, 1.71, 8.14], [8.63, 3.72, 4.98], [5.77, 3.13, 2.38], [5.82, 4.05, 9.87], [8.33, 6.06, 8.76], [10.13, 10.76, 5.69], [1.24, 4.65, 2.76], [10.96, 6.5, 10.96]], "O": [[3.02, 11.38, 5.65], [6.95, 0.66, 1.32], [3.01, 5.38, 3.72], [8.95, 5.68, 10.91], [0.38, 1.32, 0.56], [10.01, 8.26, 10.53], [10.5, 6.68, 1.71], [8.15, 11.27, 3.87], [7.61, 4.07, 8.72], [3.94, 2.57, 4.17], [10.34, 2.48, 6.79], [2.49, 11.2, 11.32], [9.65, 9.53, 1.9], [6.72, 9.67, 2.22], [5.52, 10.69, 11.27], [9.06, 4.72, 3.24], [9.86, 7.01, 6.49], [0.79, 1.03, 5.58], [3.67, 7.13, 8.71], [7.14, 11.25, 8.84], [2.15, 6.49, 0.95], [5.33, 4.73, 5.3], [2.08, 0.76, 2.72], [5.92, 1.93, 10.25], [6.11, 8.07, 0.26], [3.71, 9.85, 2.08], [10.69, 5.73, 8.69], [1.36, 7.82, 9.83], [1.2, 1.54, 8.08], [0.49, 10.12, 6.85], [4.22, 1.26, 1.27], [5.71, 5.25, 2.72], [7.44, 3.91, 1.07], [1.22, 9.1, 0.83], [11.0, 2.87, 10.0], [3.45, 8.45, 11.04], [2.49, 2.32, 10.47], [8.51, 9.29, 6.03], [1.31, 7.23, 6.76], [7.81, 6.8, 1.76], [5.53, 1.88, 6.16], [6.58, 7.41, 4.11], [3.2, 5.17, 6.62], [10.31, 3.87, 1.05], [2.23, 3.3, 1.54], [7.04, 2.55, 3.99], [9.8, 11.26, 8.35], [2.54, 10.38, 8.61], [8.15, 1.15, 6.12], [1.86, 4.85, 9.95], [4.73, 3.62, 8.09], [6.21, 10.63, 6.17], [6.35, 6.5, 9.42], [4.43, 7.45, 2.51], [4.38, 6.06, 10.86], [9.36, 7.59, 3.96], [11.07, 9.63, 4.18], [0.09, 10.36, 10.08], [8.44, 8.95, 8.66], [1.29, 7.87, 3.13], [4.14, 7.48, 5.44], [9.54, 1.1, 1.83], [6.77, 7.75, 6.86], [1.16, 3.0, 4.23], [2.64, 2.59, 6.3], [8.51, 10.6, 11.22], [7.92, 5.54, 5.78], [11.18, 4.69, 5.56], [8.64, 1.66, 10.7], [1.01, 4.16, 7.65], [5.55, 9.11, 8.75], [5.46, 0.27, 3.54]], "Ta": [[2.54, 8.26, 1.8], [2.29, 1.49, 0.85], [6.87, 0.43, 10.62], [10.14, 2.17, 0.33], [6.99, 9.53, 7.54], [11.29, 6.0, 6.97], [1.25, 3.06, 9.31], [4.67, 6.06, 4.09], [2.5, 1.41, 4.4], [1.83, 9.76, 10.33], [8.44, 11.02, 2.07], [8.07, 7.38, 5.42], [1.79, 11.33, 7.12], [5.08, 11.07, 1.74], [4.38, 3.38, 6.29], [2.6, 6.46, 10.51], [10.7, 8.31, 2.89], [6.61, 0.72, 5.08], [5.2, 7.8, 10.09], [9.61, 9.94, 9.82], [6.33, 7.82, 2.14], [0.6, 2.95, 6.18], [8.75, 5.15, 1.44], [3.16, 6.91, 6.9]]}}, "density": {"method": "The volume that VASP's r²SCAN+rVV10 gave after the learned potential's quench.", "known_error": "It was 4% from the measured density (root mean square) in 45 oxide glasses and dense films.", "g_per_cm3": 7.98}, "thermal_conductivity": {"method": "Calculated by the harmonic theory of Allen and Feldman, in r²SCAN+rVV10 without spin, by our plane-wave PAW DFT code. That relaxed the cell's atoms again at its volume, to 0.003 eV/Å, and found its force constants by perturbation theory, at 500 eV and Γ. They were interpolated to 4×4×4 wavevectors, with the long-ranged forces of the Born charges. A mode's diffusivity sums its couplings to the others by the heat flux, and we gave that sum's delta function a Gaussian's standard deviation of 0.98 meV, which is four spacings of the lower half of the modes. The modes have Bose–Einstein statistics, and the structure is frozen at every temperature. Anharmonicity, the long free paths of sound waves, any electrons' heat and a film's interfaces are left out.", "known_error": "It usually reads low, and it failed its check on films. For about 55 bulk oxide glasses at room temperature, it gave a median 0.8 of the measured value, and 0.65 to 1.1 for eight in ten. About a quarter of those were measured as diffusivities, which we multiplied by our own heat capacities. For 19 oxide and nitride films the median was 0.8 too, but that range was 0.5 to 1.6, and it predicted the changes between one laboratory's films no better than assuming none. In–Zn and In–Ga–Zn oxides read 0.45 to 0.75, and no oxide of Hf or Zr could be checked. Other temperatures are nearly unchecked, and the cold values can be much lower still, as Si₃N₄'s was at 100 K.", "cautions": ["Some of these results are doubtful; see the notes after them."], "at_300_k_w_per_m_k": 0.619, "along_x_y_and_z_at_300_k_w_per_m_k": [0.62, 0.589, 0.646], "by_temperature_w_per_m_k": {"100 K": 0.329, "150 K": 0.439, "200 K": 0.518, "250 K": 0.576, "300 K": 0.619, "400 K": 0.675, "500 K": 0.707, "600 K": 0.728}, "notes_on_the_results": {"cautions": ["In this cell, some interpolated modes away from Γ are imaginary, and are left out."]}}, "dielectric_response": {"method": "Perturbation theory in r²SCAN+rVV10 by our DFT code, on a shifted 2×2×2 mesh, with the ions' part from the harmonic modes at Γ. One soft mode can dominate that part in a cell.", "known_error": "These weren't themselves checked against measurements. In 356 oxide cells both constants were a median 2% above those of a method in VASP, whose static constant erred by about 25% against measured oxides. That one was 1.6 to 1.8 times too high for five of nine films with much La or Zr, and only 0.4 to 0.6 of the four highest measured constants, those of Nb₂O₅, SrTa₂O₆, LaLuO₃ and a bismuth borate.", "electronic_dielectric_constant": 4.58, "static_dielectric_constant": 22.4, "mean_born_charges_e": {"Bi": 4.37, "O": -2.57, "Ta": 6.25}}, "run_times": ["r²SCAN+rVV10 relaxation, perturbation theory with a field and Allen–Feldman sums in our DFT code (104 atoms): 673 s on 16 vCPUs (AMD EPYC)."]}